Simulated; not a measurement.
{"formula": "DyCuGe", "space_group": "P6_3mc", "property": "sound speeds, the Debye temperature, and rough estimates of the thermal conductivity", "method": {"name": "Christoffel's equation for sound, starting from the crystal as relaxed in PBE", "program": "dft", "run_in": "PBE", "by_quantity": ["Debye temperature, longitudinal speed of sound, transverse speed of sound: PBE, from the elastic constants"], "in_general": "The elastic constants, from strained cells in the ground state's own method, give the speeds and the Debye temperature. Cahill's model gives the conductivity of a glass, and Slack's formula a rough one for the crystal, with no scattering calculated and the anharmonicity guessed from Poisson's ratio. In our test on 51 measured crystals, with r²SCAN's elastic constants, Slack's was typically off by a factor of 2.6, either way. The ground state's own program gives the stresses. Our own scripts fit the elastic constants to them, and apply the published formulas.", "caveats": ["Our PAW files hold the 4f electrons of Dy in the core, as those of a trivalent ion, so its 4f moments and levels are left out unless a method treats that shell by name."]}, "values": {"longitudinal_sound_speed_of_a_polycrystal_in_km/s": 4.31, "shear_sound_speed_of_a_polycrystal_in_km/s": 2.52, "Debye_mean_of_the_sound_speeds_in_km/s": 2.76, "highest_sound_speed_in_any_direction_in_km/s": 4.66, "lowest_sound_speed_in_any_direction_in_km/s": 1.96, "acoustic_impedance_of_a_polycrystal_in_MRayl": 37.4, "Debye_temperature_from_the_elastic_constants_in_K": 308, "least_lattice_thermal_conductivity_at_300_K_by_Cahill's_model_in_W/(m_K)": 0.68, "lattice_thermal_conductivity_at_300_K_by_Slack's_formula_in_W/(m_K)": null}, "structure": {"cell": {"a": 4.259, "c": 7.279}, "sites": [["Dy", "2a", 0, 0, 0], ["Cu", "2b", "1/3", "2/3", 0.2209], ["Ge", "2b", "1/3", "2/3", 0.7725]], "relaxed_in": "PBE", "starting_structure": "a calculated one from the Materials Project"}, "notes_on_the_results": {"notes": ["Sound, from the elastic constants by the DFT code's PBE: in a polycrystal 4.31 km/s lengthwise and 2.52 in shear, from a bulk modulus of 88.2 GPa, a shear modulus of 55.0 GPa and a density of 8.68 g/cm³. Its acoustic impedance is 37.4 MRayl.", "The three waves' speeds in km/s are 4.64, 2.82 and 2.68 along a; 3.28, 2.82 and 2.82 along c. Over all directions they range from 1.96 to 4.66.", "Debye temperature: 308 K, from a mean speed of 2.76 km/s, which is over the single crystal's directions and weights the slowest waves most.", "Cahill's model gives 0.68 W/(m K) at 300 K for the conductivity that its lattice would have as a glass, which is roughly the least that it could have.", "In PBE it is a metal, whose electrons carry and scatter heat, so Slack's estimate is left out."]}, "run_times": {"this_calculation": ["PBE relaxation in a fixed cell for the elastic constants, 4 runs (6 atoms, 2,560 k-points, 5 steps): 47 s to 3.4 min each on 16 vCPUs (Intel Xeon), summing to 9.0 min."]}}